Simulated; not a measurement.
{"film": "PtSi", "face": "PtSi(011)", "precursor": "Pt(PF3)4", "co_reactants": ["SiH2Cl2"], "about": "A calculated cycle of thermal atomic layer deposition (ALD), in growth on one face of the film itself, so it says nothing of nucleation on another material. Its values are calculated, and use a measurement only where they say so. The precursor and the process may never have been tried, and volatility wasn't calculated. * marks an adsorbed species, (g) a gas and (s) a solid. Formulas show which atoms are joined, and no multiple bonds.", "caveat": "In rev-vdW-DF2's tests of this slab with Cl, CO and an adatom, a finer k-mesh than the energies' moved an energy of adsorption by up to 0.02 eV (1.4%), and more held layers by 0.11 eV (9.7%), where the percentages are of those energies' mean size.", "series": ["Thermal ALD on PtSi(011) with SiH2Cl2, in which the metal's precursor changes", "Thermal ALD on PtSi(011) from Pt(PF3)4, in which the co-reactant changes", "Thermal ALD from Pt(PF3)4 and SiH2Cl2, in which the film or its face changes"], "conditions": "Pt(PF3)4 at 10 Pa for 2 s, then SiH2Cl2 at 100 Pa for 10 s, each followed by 5 s in vacuum.", "method": {"slab": "The slab was cut from the crystal at rev-vdW-DF2's lattice (a = 5.657, b = 3.626, c = 5.967 Å), and is 8.2 Å thick, with its lowest 50% of atoms held and Si outermost. In rev-vdW-DF2 it had the lowest surface energy of 37 endings of 9 low-index faces that aren't polar, each in its smallest cell, at chemical potentials midway between those of the film's equilibria with its two neighbouring solids.", "dft": "Plane-wave PAW DFT in our DFT code. Each adsorbed fragment and each step was calculated alone on a slab about 11 to 14 Å wide. Learned potentials proposed poses and paths, and rev-vdW-DF2 gave the structures and the adsorbates' harmonic vibrations. r²SCAN+rVV10, optB88-vdW and RPBE are single points on those. optB88-vdW is close kin to rev-vdW-DF2, so their agreement shows little. RPBE has no dispersion, and can leave a molecule unbound on those structures, which acts as a false barrier to its landing, so its kinetics means little for bulky precursors.", "network": "The steps were listed by rule: the loss of each ligand, the scissions of small fragments, chosen transfers of H and of ligands, and the ways to volatile products. A step outside that list may be faster. A metal complex or silane that any of our cycles doses is taken only in the pose in which it lands, even where a step makes it on the face. Some have a form that is lower by 0.2 to about 2 eV, so such a step can be far too slow.", "rates": "Harmonic transition-state theory, on the adsorbates' own modes less a saddle's lowest, with those under 50 cm⁻¹ raised to that, and ideal gases with their full entropy. There's no tunnelling, and equivalent paths count once. Diffusion and a molecule's landing in its adsorbed state are assumed to have no barrier. An atom joins or leaves a solid, with no barrier, as a bare adatom. On a flat face a lone one usually lies well above the solid, so the last ligand may leave more easily at a real step or island. A metal atom can also do so with one of the face's O, as at a kink, and in a further run with one halogen. Either can give etching, which may or may not be real. Where DFT's layers of a compound film's own elements, or of Al or Zn, gather into islands, atoms also pass straight between those and the solids, which can speed etching as well as growth, though a step's values are a lone adatom's. Other atoms first have to leave theirs.", "simulation": "Our own mean-field rate equations, with 15 sites a nm² and nothing fitted to measurements, ran from the clean face for up to 100 cycles. Residues can go on building up for thousands, so even a growth that isn't marked as still changing may later fall, or stop. By-products never return, one with a metal, Si or B but no C or H leaves no faster than its vapour pressure in that functional allows (where it isn't also a reactant, and the calculated solids and 100 Pa of O2 can make it up; RPBE's is often many powers of ten above the others', and can give false etching), and the face keeps its structure. In a cycle, residues stay on top and block the face, and a solid that their chemical potentials favour is only noted. The precursor was also run by itself, on the steps that all its cycles on this face share, and once more with its metal's carbides, nitrides, oxides and phosphides free to grow and one atomic layer of the film within reach. Any carbon of its own can also become graphite, with no barrier, in a third such run, and in no other. In those three its own O, and its N except on a nitride, are crowded as its other fragments are. No other solid has a surface of its own, so the model can miss the growth of an oxide that ends a real window. The cycles ended sooner only where they repeated exactly, or were very slow to integrate. Any others are marked as still changing if their deposit varied by over 5% plus 0.005 atoms a nm² in the last 30, unless they swing. A swing's mean can depend on the time steps. The metal and each calculated compound of the film's two elements can grow, with no barrier to nucleation or to mixing, though a bare metal atom reaches a compound only through its pure solid, and one atomic layer of the earlier film can react in each cycle, or in the whole of a reactant's run by itself. Many windows rest on that depth. Pt2Si3 is left out, as it's unstable to PtSi and Si at 300 °C in all four functionals. Si or B that nothing takes up stays adsorbed, so its dose limits itself by assumption. Bare foreign adatoms that are under 1e-20 a site name no solid, unless the face also holds islands of them, or bare carbon chains. A gas whose solids weren't calculated is assumed to have another halide's vapour pressure: PtCl2 takes PtI2's. In rev-vdW-DF2 at 300 °C, 37 pairs of one metal's like chlorides, bromides and iodides, of which at least one was under 100 Pa, differed by a mean 0.8 powers of ten (6% of the free energy of vaporisation), and Mo's and Rh's fluorides by up to 4.", "crowding": "A fragment's binding weakens as in DFT's layers of it, or of one with the same two or more atoms other than H, and steeply beyond the densest, which a small cell can make too sharp for a large ligand. Any other, and NH3, is raised by the layer's spreading pressure times its van der Waals footprint, and if it's volatile by at most its binding. Any attraction in DFT's layers is left out, unless single atoms gather into islands. A gas with a calculated vapour pressure counts as volatile above 1e-4 Pa, a sharp switch that can itself start or stop the growth. Only this cycle's own layers lend their curves, so another cycle on this face may crowd the same fragment differently. A molecule that may lie on top of the layer takes almost no room, so one that evaporates slowly can pile up past a layer. A metal complex's saddle is raised as its reactants are, and any other by the mean of its two sides. There are no hydrogen bonds between unlike species, so NH3 and H2O are hindered too much. In 5678 of our rev-vdW-DF2 calculations of a fragment or a saddle in a layer of another, made after this rule was chosen, the mean rise was 0.52 eV, and 0.80 eV by this rule, whose mean error was 0.50 eV (77% of the rises' mean size). 40% of those layers were of O, CO, Cl or F, and 75% on pure metals. A full layer can jam, since a step's products need their whole size in it, which can give a false lack of growth. Growth can be very sensitive to those sizes: making one residue 7% smaller cut one cycle's a hundredfold, and giving fragments that differ only in H their own sizes, in place of one, moved some onsets by over 200 K, in several functionals alike. The model also assumes that H crowds only H, that bare metal atoms crowd only each other, that a co-reactant's own O, N, halogen, Si, B, Al or Zn species crowd only each other (but for O beside a halide or oxide precursor), and that all the rest crowd each other. In DFT's layers those groups do crowd each other. The assumption stands in for a real layer's defects and for reactions on top of it, so the groups' amounts can add up to more than a real face holds. One further run has a single group."}, "checks_against_measurements": ["This model missed our pass mark against published processes (70% of each outcome right, and temperatures within 50 K, better than guessing their median and 75% in order). So did an earlier version, whose cases guided its changes. It ran at its own doses, on flat faces, and is fitted to no case, but wasn't built blind to any. Growth counted, self-limited or not, at any temperature that the paper tried, unless one foreign solid stayed favoured. The figures are rev-vdW-DF2's. Its new cases are too few for a pass. Of 6 processes that grew the metal, it grew it in 3, but all of those are just old cases with one more dose. In 6 that grew an oxide or a nitride, it grew no metal, but nothing else either. For 7 precursors, its temperatures of decomposition were a mean 219 K from the published ones (42% of the absolute temperature; +162 K with its sign), or 120 K (23%; +40 K) if their carbon can become graphite, against 85 K for guessing their median. Many of the published ones are only upper bounds, and one is disputed. On the old cases, which are no test of the changes, it grew the metal in 19 of the 24 that did (RPBE in 4, and rev-vdW-DF2 in 2 if every adsorbate crowds every other), and wrongly in 3 of the 11 that didn't. It was off by 78 K (16%; +58 K) in 18 lowest reported temperatures of growth, against 47 K for guessing, and by 267 K (50%; +255 K) in 8 of decomposition, or 126 K (24%; +37 K) with graphite, against 86 K. Temperatures outside 50 to 650 °C count as those ends, and without graphite 9 of the 15 precursors didn't decompose below 650 °C. Most of the processes that grew the metal burn the ligands of Ru, Rh or Ir, and none confirms the model's growth from a chloride, or of a silicide or an aluminide.", "Against the tabulated enthalpies of 26 whole reactions of 12 precursors (halides, carbonyls and RuO₄), for each molecule of precursor, the mean absolute error was 1.57 eV (47% of the mean size) in rev-vdW-DF2, 1.59 (47%) in r²SCAN+rVV10, 1.94 (57%) in optB88-vdW and 1.76 (52%) in RPBE. Every one was too far uphill in every method, so the methods' spread doesn't show this error. VASP repeated three of them in all but RPBE, and was a further 0.05 to 0.36 eV uphill (2% to 13% of the error). In rev-vdW-DF2, 93 differences between them of over 0.3 eV (5.1 on average) were 15% off, and 95% had the right sign. So rev-vdW-DF2 missed our pass mark (0.5 eV and 15%). For 3 that burn two precursors' ligands, the mean absolute error was 5.53 eV (8.9% of the mean size) in rev-vdW-DF2, 4.46 (7.1%) in r²SCAN+rVV10, 5.67 (9.1%) in optB88-vdW and 4.88 (7.8%) in RPBE. So rev-vdW-DF2 missed our pass mark (the same).", "Against 15 barriers of small molecules on Ru, Rh, Ir and NiAl, derived from measurements (three are those of functionals that match molecular beams, one of them RPBE), the mean absolute error was 0.41 eV (46% of the mean size) in rev-vdW-DF2, 0.50 (55%) in r²SCAN+rVV10, 0.35 (39%) in optB88-vdW and 0.16 (18%) in RPBE. On average rev-vdW-DF2 put the 7 from the gas 0.56 eV (77%) too low, the 5 splittings on the surface 0.29 eV (31%) too low and the 3 recombinations 0.28 eV (22%) too high. In rev-vdW-DF2, 29 differences between them of over 0.2 eV (0.87 on average) were 58% off, and 86% had the right sign. So rev-vdW-DF2 missed our pass mark (0.2 eV and 25%, with differences under 50% off and 85% right in sign). RPBE met it. Trends between faces are barely tested. No measured case had a halogen, a precursor or a large ligand, or was on Mo or a silicide.", "Against 9 binding energies of H, O and small molecules on Ru, Rh and Ir, derived from measurements, the mean absolute error was 0.33 eV (29% of the mean size) in rev-vdW-DF2, 0.49 (43%) in r²SCAN+rVV10, 0.33 (29%) in optB88-vdW and 0.29 (25%) in RPBE. In rev-vdW-DF2, all of them were too strong. RPBE's error is mostly that of NH₃ and two alkanes, which it binds too weakly or not at all. In rev-vdW-DF2, 7 differences between them of over 0.2 eV (0.61 on average) were 25% off, and 100% had the right sign. So rev-vdW-DF2 missed our pass mark (0.2 eV and 25%, with differences under 50% off and 85% right in sign). Trends between faces are barely tested. No measured case had a halogen, a precursor or a large ligand, or was on Mo or a compound."], "this_network": {"fragments": 55, "steps": {"with a saddle": 62, "with no saddle on their lowest proposed path": 5, "dropped, since a fragment of theirs falls apart by itself": 2}, "layers": 11}, "how_steps_are_given": "Each functional's list is the reaction energy and the barrier (electronic, in eV), and log10 of the rate constant per second at 200, 300 and 400 °C. All are for the bare face, and count from reactants that lie apart, so crowding changes them. A rate is the constant times each reactant's coverage, and a landing's is for one site at its dose's pressure. The bonds and the prefactor are rev-vdW-DF2's, and the prefactor goes with the electronic barrier at 300 °C. The lists of fastest steps rank only scissions, chosen transfers and desorption, and not additions or most other reverse steps, which may be faster.", "cycle": {"simulation": "rev-vdW-DF2's at 225 °C", "outcome": "unlimited growth, off the film's composition, with solid Pt5P2 favoured", "its last cycle's balance for each Pt atom, to two figures, without traces but with side reactions, which an endless supply of gas can make huge": "Pt(PF3)4(g) → Pt(s) + 4 PF3(g)", "route": "One closed route along that cycle's net flows, for one unit of Pt. Others run beside it, so its net reaction needn't be the balance. On balance this route takes up no SiH2Cl2.", "net": {"reaction": "Pt(PF3)4(g) → Pt(s) + 4 PF3(g)", "electronic energy, and free energy at 200, 300 and 400 °C with each gas at 1 bar, in eV": {"rev-vdW-DF2": [1.66, -0.88, -1.35, -1.81], "r²SCAN+rVV10": [2.51, -0.03, -0.5, -0.97], "optB88-vdW": [1.62, -0.92, -1.39, -1.86], "RPBE": [1.5, -1.04, -1.52, -1.98]}, "agreement": "The functionals agree on the sign at 300 °C, where they differ by up to 1.02 eV, or 86% of its mean size.", "by_other_methods": {"about": "Enthalpy at 298 K, partly from measurement. The gases and the solid's free atoms are in each method, in Gaussians, with rev-vdW-DF2's vibrations. The atoms condense by their elements' measured enthalpies of sublimation (CRC Handbook, 2000), and a compound forms from its elements in rev-vdW-DF2. It has no spin–orbit coupling, whose lowering of a heavy atom would put deposition further downhill. No rate or simulation uses it. Against the tabulated enthalpies of 12 reductions of gaseous halides and oxides by H₂, the mean absolute error was 0.46 eV (20% of the mean size) in ωB97M-V, 0.55 (23%) in ωB97M(2) and 0.35 (15%) in CCSD(T). So ωB97M-V missed our pass mark (0.5 eV and 15%). On the 26 reactions by which the slabs' methods were checked, the mean absolute error was 0.72 eV (21% of the mean size) in ωB97M-V, 0.85 (25%) in ωB97M(2) and 0.32 (9.4%) in CCSD(T). On the 3 that burn ligands, the mean absolute error was 1.68 eV (2.7% of the mean size) in ωB97M-V, 1.68 (2.7%) in ωB97M(2) and 0.32 (2.1%) in CCSD(T) (on the 1 that gave a value). No scored case had Rh or Ir.", "enthalpy_at_25_°C_eV": {"CCSD(T)": 1.7, "ωB97M-V": 1.4, "ωB97M(2)": 1.92}}}, "doses": [{"dose": "Pt(PF3)4", "sum": "Pt(PF3)4(g) → Pt(s) + 4 PF3(g)", "steps": [{"step": "Pt(PF3)4(g) → Pt(PF3)4*", "rev-vdW-DF2": [-0.52, 0.0, 3.5, 3.4, 2.9], "r²SCAN+rVV10": [-0.66, 0.0, 3.5, 3.5, 3.5], "optB88-vdW": [-0.73, 0.0, 3.5, 3.5, 3.5], "RPBE": [0.27, 0.27, -4.2, -3.5, -2.9]}, {"step": "Pt(PF3)4* → Pt(PF3)3* + PF3*", "note": "Its top is the highest of several saddles.", "rev-vdW-DF2": [-0.8, 0.45, 7.6, 8.5, 9.0], "r²SCAN+rVV10": [-1.0, 0.34, 8.8, 9.4, 9.9], "optB88-vdW": [-0.74, 0.42, 7.9, 8.7, 9.3], "RPBE": [0.1, 1.14, 0.3, 2.4, 3.9], "bonds_at_the_saddle": "Pt–P 2.44 Å", "log10_prefactor": 12.4}, {"step": "Pt(PF3)3* → Pt(PF3)2* + PF3*", "rev-vdW-DF2": [-0.38, 0.36, 9.7, 10.4, 10.8], "r²SCAN+rVV10": [-0.52, 0.48, 8.4, 9.3, 9.9], "optB88-vdW": [-0.27, 0.34, 9.9, 10.5, 11.0], "RPBE": [-0.21, 0.34, 9.9, 10.5, 11.0], "bonds_at_the_saddle": "Pt–P 2.78 Å", "log10_prefactor": 13.5}, {"step": "Pt(PF3)2* → Pt(PF3)* + PF3*", "rev-vdW-DF2": [0.64, 0.89, 3.6, 5.3, 6.4], "r²SCAN+rVV10": [0.73, 1.08, 1.6, 3.6, 5.0], "optB88-vdW": [0.64, 0.85, 4.0, 5.6, 6.7], "RPBE": [0.62, 0.93, 3.2, 4.9, 6.1], "bonds_at_the_saddle": "Pt–P 3.22 Å", "log10_prefactor": 13.1}, {"step": "Pt(PF3)* → Pt* + PF3*", "rev-vdW-DF2": [1.43, 1.55, -2.6, 0.3, 2.3], "r²SCAN+rVV10": [1.61, 1.87, -6.1, -2.6, -0.2], "optB88-vdW": [1.4, 1.48, -2.0, 0.7, 2.6], "RPBE": [2.0, 2.0, -8.3, -4.5, -1.9], "bonds_at_the_saddle": "Pt–P 3.18 Å", "log10_prefactor": 13.8}, {"step": "PF3* → PF3(g)", "times": "4", "rev-vdW-DF2": [0.45, 0.45, 12.8, 13.1, 13.1], "r²SCAN+rVV10": [0.71, 0.71, 9.9, 11.0, 11.8], "optB88-vdW": [0.45, 0.45, 12.7, 13.1, 13.1], "RPBE": [-0.21, 0.0, 13.0, 13.1, 13.1], "log10_prefactor": 17.0}, {"step": "Pt* → Pt(s)", "reaction_energy_eV": {"rev-vdW-DF2": -0.51, "r²SCAN+rVV10": -0.51, "optB88-vdW": -0.49, "RPBE": -0.42}}]}]}, "competing_reactions": {"fastest_steps_of_each_reactant_and_ligand": {"Pt(PF3)4*": [{"step": "Pt(PF3)4* → Pt(PF3)4(g)", "rev-vdW-DF2": [0.52, 0.52, 12.4, 13.1, 13.1], "r²SCAN+rVV10": [0.66, 0.66, 10.9, 12.0, 12.6], "optB88-vdW": [0.73, 0.73, 10.1, 11.3, 12.1], "RPBE": [-0.27, 0.0, 13.0, 13.1, 13.1], "log10_prefactor": 17.6}, {"step": "Pt(PF3)4* → Pt(PF3)3* + PF3*", "values": "as above"}], "SiH2Cl2*": [{"step": "SiH2Cl2* → SiH2Cl2(g)", "rev-vdW-DF2": [0.36, 0.36, 12.4, 12.9, 13.1], "r²SCAN+rVV10": [0.4, 0.4, 11.9, 12.5, 12.8], "optB88-vdW": [0.46, 0.46, 11.3, 12.0, 12.4], "RPBE": [-0.22, 0.0, 13.0, 13.1, 13.1], "log10_prefactor": 16.0}, {"step": "SiH2Cl2* → SiHCl2* + H*", "rev-vdW-DF2": [-1.32, 0.33, 9.2, 9.7, 10.1], "r²SCAN+rVV10": [-1.6, 0.31, 9.5, 9.9, 10.2], "optB88-vdW": [-1.26, 0.4, 8.5, 9.1, 9.5], "RPBE": [-1.31, 0.34, 9.1, 9.6, 10.0], "bonds_at_the_saddle": "Si–H 1.62 Å", "log10_prefactor": 12.6}, {"step": "SiH2Cl2* → SiH2Cl* + Cl*", "rev-vdW-DF2": [-1.33, 0.43, 7.9, 8.7, 9.2], "r²SCAN+rVV10": [-1.58, 0.42, 8.1, 8.8, 9.3], "optB88-vdW": [-1.27, 0.52, 6.9, 7.8, 8.5], "RPBE": [-1.34, 0.67, 5.4, 6.6, 7.4], "bonds_at_the_saddle": "Cl–Si 2.43 Å", "log10_prefactor": 12.4}], "PF3*": [{"step": "PF3* → PF3(g)", "values": "as above"}, {"step": "PF3* → PF2* + F*", "rev-vdW-DF2": [-1.29, 0.72, 6.5, 7.8, 8.7], "r²SCAN+rVV10": [-1.45, 0.92, 4.4, 6.0, 7.2], "optB88-vdW": [-1.25, 0.7, 6.8, 8.0, 8.9], "RPBE": [-1.57, 0.63, 7.5, 8.6, 9.4], "bonds_at_the_saddle": "F–P 1.85 Å", "log10_prefactor": 14.1}]}, "the_precursor_alone": {"about": "One dose and purge of the precursor on the clean face at 400 °C, in rev-vdW-DF2's simulation.", "gases_given_off_less_taken_up_per_nm2": {"PF3(g)": 8.0, "Pt(PF3)4(g)": -2.0}, "left_on_each_nm2": {}, "one_of_its_routes": "5 PtSi(s) + Pt(PF3)4(g) → Pt6Si5(s) + 4 PF3(g)", "steps": [{"step": "Pt(PF3)4(g) → Pt(PF3)4*", "values": "as above"}, {"step": "Pt(PF3)4* → Pt(PF3)3* + PF3*", "values": "as above"}, {"step": "Pt(PF3)3* → Pt(PF3)2* + PF3*", "values": "as above"}, {"step": "Pt(PF3)2* → Pt(PF3)* + PF3*", "values": "as above"}, {"step": "Pt(PF3)* → Pt* + PF3*", "values": "as above"}, {"step": "PF3* → PF3(g)", "times": "4", "values": "as above"}, {"step": "Pt* → Pt(s)", "values": "as above"}, {"step": "6 PtSi(s) → Pt6Si5(s) + Si*", "reaction_energy_eV": {"rev-vdW-DF2": 0.8, "r²SCAN+rVV10": 0.7, "optB88-vdW": 0.73, "RPBE": 0.7}}, {"step": "Pt(s) + Si* → PtSi(s)", "reaction_energy_eV": {"rev-vdW-DF2": -1.54, "r²SCAN+rVV10": -1.6, "optB88-vdW": -1.52, "RPBE": -1.53}}]}, "by_thermodynamics": {"about": "Each reactant's most favourable overall reaction by itself or with the film, whatever its rate, among the calculated solids and this network's gases, by rev-vdW-DF2's free energy at 300 °C.", "Pt(PF3)4": {"reaction": "5 PtSi(s) + Pt(PF3)4(g) → 2 Pt2Si(s) + 2 PtP2(s) + 3 SiF4(g)", "electronic energy, and free energy at 200, 300 and 400 °C with each gas at 1 bar, in eV": {"rev-vdW-DF2": [-10.28, -11.28, -11.47, -11.65], "r²SCAN+rVV10": [-10.92, -11.92, -12.11, -12.29], "optB88-vdW": [-10.7, -11.71, -11.89, -12.07], "RPBE": [-9.52, -10.53, -10.71, -10.89]}, "agreement": "The functionals agree on the sign at 300 °C, where they differ by up to 1.40 eV, or 12% of its mean size."}, "SiH2Cl2": {"reaction": "SiH2Cl2(g) → 1/2 Si(s) + 1/2 SiCl4(g) + H2(g)", "electronic energy, and free energy at 200, 300 and 400 °C with each gas at 1 bar, in eV": {"rev-vdW-DF2": [-0.11, -0.29, -0.31, -0.35], "r²SCAN+rVV10": [-0.09, -0.27, -0.3, -0.33], "optB88-vdW": [-0.08, -0.26, -0.29, -0.32], "RPBE": [0.05, -0.13, -0.16, -0.19]}, "agreement": "The functionals agree on the sign at 300 °C, where they differ by up to 0.15 eV, or 57% of its mean size."}}, "decomposition_in_the_gas": {"method": "Single points in Gaussian bases in our DFT code, on PBE0-D3(BJ) structures, for the single steps that a search with the learned potential OrbMol-v2 found likeliest. Saddles have transition-state theory's rates, and bonds that break without one a ceiling, from rejoining at every collision. The rates are for 10 Pa of the vapour in 100 Pa of N2, and are forward ones alone, so less is lost where the products rejoin. Surfaces, chains and routes of several steps aren't counted, and can be far faster. Against 5 measured rates of silanes' and aluminium alkyls' eliminations at high pressure, the rates were off by a mean factor of 18.1 in ωB97M-V, 19.8 in PBE0-D3(BJ) and 86.0 in r²SCAN-D4. As free-energy barriers, in ωB97M-V, 8 differences between them of over 0.2 eV (0.68 on average) were 29% off, and 100% had the right sign. So ωB97M-V missed our pass mark (tenfold, with differences under 50% off and 85% right in sign). No transition metal's rate was checked, nor the slowing at low pressure. These rates aren't in the simulation.", "Pt(PF3)4": {"fastest_at_400_°C": "Pt(PF3)4 → Pt(PF3)3 + PF3", "log10 of a ceiling on the calculated channels' forward rate per second at 200, 300 and 400 °C": {"ωB97M-V": [6.3, 6.7, 6.8], "PBE0-D3(BJ)": [6.0, 6.6, 6.7], "r²SCAN-D4": [5.8, 6.5, 6.7], "ωB97M(2)": [6.0, 6.6, 6.7], "CCSD(T)": [6.3, 6.7, 6.8]}}, "SiH2Cl2": {"fastest_at_400_°C": "SiH2Cl2 → SiHCl + HCl", "log10 of the calculated channels' forward rate per second at 200, 300 and 400 °C": {"ωB97M-V": [-18.9, -13.3, -9.4], "PBE0-D3(BJ)": [-17.4, -12.1, -8.4], "r²SCAN-D4": [-18.2, -12.7, -8.9], "ωB97M(2)": [-19.7, -14.0, -10.0], "CCSD(T)": [-19.3, -13.6, -9.7]}}}}, "simulated_growth": {"about": "Simulated every 25 °C. Growth is the metal's atoms a nm² in the last cycle, and counts from 0.15. It's unlimited, as in chemical vapour deposition, if it's over 30 or if a dose of the precursor by itself still deposits over a quarter as much after 200 to 1,900 s of it, on the shared steps, which lack any traps or routes that this cycle's add. That deposit may then still be changing, by tenfold or more. What one reactant deposits otherwise is named at about that share, and etching is a net loss of the metal. Such rates assume an endless supply of gas. Self-limited growth needn't be saturated, since the cycle may clear the residues that stop a reactant by itself. A window is where growth is self-limited, the metal's share of the deposit is within 9 at.% of the film's, the precursor doesn't go on depositing with its residues, and no foreign solid is named. One is named only if it's favoured at the end of every dose (in unlimited growth, of the precursor's), among the elements and the incomplete set of compounds, nearly all binary, that were calculated. The face also has to hold over one atom a nm² of each of its foreign elements, even if only in whole ligands, so a solid may be favoured within a window too. Of several, the one that gains most for each of its atoms is named, though another may be more stable. Where the cycles swing, and no solid passes that test in all of them, one that passes it in over half of them is named. All four functionals put every checked deposition from a halide, a carbonyl or RuO4 too far uphill, by about half of its enthalpy's mean size, so a lack of growth, or etching, may be false even where they agree.", "doubt": "Any metal from the precursor by itself grows at this compound face's rates, though it would soon cover the face, so such growth may be false. Growth counts as self-limited at 550 to 650 °C in rev-vdW-DF2; 500 to 650 °C in r²SCAN+rVV10; 375 to 650 °C in optB88-vdW, though it's unlimited at a lower temperature. Only thresholds tell the two apart, so it may still rise in step with the dose. Near or below the simulated amounts of Pt*, DFT's layers rebuild the face or react, so their saturation is unsure, and a real face may go on reacting.", "rev-vdW-DF2": {"outcomes": {"50 to 200 °C": "no growth of PtSi", "225 °C": "unlimited growth, off the film's composition, with solid Pt5P2 favoured", "250 to 425 °C": "unlimited growth, off the film's composition", "450 to 475 °C": "unlimited growth, off the film's composition; the precursor by itself deposits more if its residues can form Pt5P2", "500 °C": "unlimited growth, off the film's composition", "525 °C": "unlimited growth, off the film's composition; the precursor by itself deposits more if its residues can form Pt5P2", "550 to 650 °C": "self-limited growth"}, "°C": [100, 150, 200, 250, 300, 350, 400], "Pt in a cycle": [0, 0, 0, 0.44, 0.94, 1.5, 1.8], "Si in a cycle": [0, 0, 0, 0, 0, 0.0063, 0.027], "Pt from the precursor alone": [0, 0, 0, 0.24, 0.89, 1.5, 1.6], "still_changing_in_the_last_cycle": "200, 500 to 525 and 600 to 650 °C", "at_200_°C_where_the_cycles_give_no_growth": {"left_on_each_nm2": {"Cl*": 5.1, "H*": 3.3, "Pt(PF3)*": 1.6, "Pt*": 0.68}, "most_limiting_step": "Pt(PF3)* → Pt* + PF3*, in the dose and purge of SiH2Cl2. Its barrier on the bare face is 1.55 eV. Made ten times faster both ways, it raises the growth a few cycles later from 0.0003 to 0.001, the most of 17 tried that pile up no residue. Over the last 20 of 200 more cycles the mean growth is 0.21 with that haste, and 0.049 without. It makes a bare adatom, which real growth may not need."}}, "r²SCAN+rVV10": {"outcomes": {"50 to 275 °C": "no growth of PtSi", "300 to 350 °C": "unlimited growth, off the film's composition, with solid Pt5P2 favoured", "375 to 425 °C": "unlimited growth, off the film's composition, with solid PtP2 favoured", "450 °C": "unlimited growth, off the film's composition, with solid PtP2 favoured; the precursor by itself deposits more if its residues can form Pt5P2", "475 °C": "unlimited growth, off the film's composition; the precursor by itself deposits more if its residues can form Pt5P2", "500 to 525 °C": "self-limited growth, off the film's composition; the precursor by itself deposits more if its residues can form Pt5P2", "550 to 650 °C": "self-limited growth, off the film's composition"}, "°C": [100, 150, 200, 250, 300, 350, 400], "Pt in a cycle": [0, 0, 0, 0.0067, 0.23, 2.4, 5.0], "Si in a cycle": [0, 0, 0, 0.0067, 0, 0, 0], "Pt from the precursor alone": [0, 0, 0, 0, 0.078, 1.1, 4.9], "still_changing_in_the_last_cycle": "300 and 475 to 650 °C", "at_275_°C_where_the_cycles_give_no_growth": {"left_on_each_nm2": {"Cl*": 5.1, "Pt(PF3)*": 4.5, "H*": 3.4}, "most_limiting_step": "Pt(PF3)* → Pt* + PF3*, in the dose and purge of SiH2Cl2. Its barrier on the bare face is 1.87 eV. Made ten times faster both ways, it raises the growth a few cycles later from 0.044 to 0.4, the most of 8 tried that pile up no residue. Over the last 20 of 200 more cycles the mean growth is 0.4 with that haste, and 0.00027 without. It makes a bare adatom, which real growth may not need."}}, "optB88-vdW": {"outcomes": {"50 to 150 °C": "no growth of PtSi", "175 °C": "no growth of PtSi, with solid PtP2 favoured", "200 to 325 °C": "unlimited growth, off the film's composition, with solid PtP2 favoured", "350 °C": "unlimited growth, off the film's composition, with solid PtP2 favoured; the precursor by itself deposits more if its residues can form Pt5P2", "375 to 425 °C": "self-limited growth, off the film's composition", "450 to 625 °C": "self-limited growth, off the film's composition, with solid PtP2 favoured"}, "°C": [100, 150, 200, 250, 300, 350, 400], "Pt in a cycle": [0, 0.019, 0.17, 2.4, 6.2, 18, 22], "Si in a cycle": [0, 0.019, 0, 0, 0, 0, 0.016], "Pt from the precursor alone": [0, 0.0061, 0.058, 1.2, 5.9, 9.6, 0.043], "the same if its residues can form solids": [0, 0.0061, 0.058, 1.2, 5.9, 16, 0.033], "still_changing_in_the_last_cycle": "375 to 575 °C", "earlier_cycles_that_did_grow_where_the_last_doesn't,_if_ten_or_more": {"175 °C": 49}, "where_the_layer_swings_from_cycle_to_cycle_so_that_the_last_ones'_mean_is_given": "600 to 650 °C", "at_175_°C_where_the_cycles_give_no_growth": {"left_on_each_nm2": {"Pt*": 8.7, "Cl*": 5.1, "H*": 4.9, "Pt(PF3)*": 4.4}, "most_limiting_step": "Pt(PF3)* → Pt* + PF3*, in the dose and purge of SiH2Cl2. Its barrier on the bare face is 1.48 eV. Made ten times faster both ways, it raises the growth a few cycles later from 0.00025 to 0.23, the most of 8 tried that pile up no residue. Over the last 20 of 200 more cycles the mean growth is 0.21 with that haste, and 0.023 without. It makes a bare adatom, which real growth may not need."}}, "RPBE": {"outcomes": {"50 to 650 °C": "no growth of PtSi"}, "°C": [100, 150, 200, 250, 300, 350, 400], "Pt in a cycle": [0, 0, 0, 0, 0, 0, 0], "Si in a cycle": [0, 0, 0, 0, 0, 0, 0], "Pt from the precursor alone": [0, 0, 0, 0, 0, 0, 0], "at_400_°C_where_the_cycles_give_no_growth": {"left_on_each_nm2": {"Cl*": 1.7, "Si*": 1.0, "H*": 0.054}}}, "rev-vdW-DF2, if every adsorbate crowds every other": {"50 to 650 °C": "no growth of PtSi"}, "rev-vdW-DF2, if a metal atom can join or leave the film with one halogen, as at a kink": {"50 to 200 °C": "no growth of PtSi", "225 °C": "unlimited growth, off the film's composition, with solid Pt5P2 favoured", "250 to 425 °C": "unlimited growth, off the film's composition", "450 to 475 °C": "unlimited growth, off the film's composition; the precursor by itself deposits more if its residues can form Pt5P2", "500 °C": "unlimited growth, off the film's composition", "525 °C": "unlimited growth, off the film's composition; the precursor by itself deposits more if its residues can form Pt5P2", "550 to 650 °C": "self-limited growth"}}, "one_simulated_cycle": {"about": "Cycle 100 of rev-vdW-DF2's simulation at 225 °C, on each nm². Only the largest amounts are given.", "doses": [{"dose": "Pt(PF3)4", "gases_given_off_less_taken_up": {"PF3(g)": 0.56, "Pt(PF3)4(g)": -0.17}, "left_after_its_purge": {"Pt*": 13, "Cl*": 5.1, "Pt(PF3)*": 1.4, "H*": 1.2}, "change_in_solids": {"Pt(s)": 0.055}}, {"dose": "SiH2Cl2", "gases_given_off_less_taken_up": {"PF3(g)": 0.11}, "left_after_its_purge": {"Pt*": 13, "Cl*": 5.1, "Pt(PF3)*": 1.3, "H*": 1.2}, "change_in_solids": {"Pt(s)": 0.11}}]}, "simulated_window_up_to_400_°C": {"rev-vdW-DF2": "none", "r²SCAN+rVV10": "none", "optB88-vdW": "none", "RPBE": "none", "agreement": "No functional has one.", "rev-vdW-DF2, if every adsorbate crowds every other": "none", "rev-vdW-DF2, if a metal atom can join or leave the film with one halogen, as at a kink": "none", "self-limited growth, without the window's other conditions": {"rev-vdW-DF2": "none", "r²SCAN+rVV10": "none", "optB88-vdW": "375 to 400 °C", "RPBE": "none"}}}